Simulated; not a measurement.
{"formula": "TiTa5", "space_group": "Cmmm", "property": "orbital make-up of the electronic states", "method": {"name": "r²SCAN, with Löwdin's projections of the states", "program": "our DFT code", "known_error": "In our tests on 61 crystals, our DFT code and VASP agreed within 0.05 eV on a centre and 1 point on a share nine times in ten, but another choice of orbitals often changes a share by 10 to 60% of itself, and typically moves a centre by 0.1 eV, or by 0.3 for an early metal's d and 0.7 for a metal's p."}, "notes": ["Our DFT code projects the states on free atoms' orbitals, made orthogonal by Löwdin's method, and our own script averages over energy, so counts and shares are approximate.", "A shell's centre is the mean energy of the middle 80% of its filled states, over all its element's atoms, and its marks are the means around their 10% and 90% points. Its count includes its share of the bonds, so a formally empty shell has one too.", "Energies are from the Fermi level, and states are counted down to −17 eV. A shell may have gaps between its marks, so its centre is a mean and needn't be a level. Weight in a distant band can pull a mark far out, and the centre too.", "Densities of states are of both spins, and are converged to about 5%, except beside narrow peaks and in dips. Those at the Fermi level are averaged over about 0.1 eV, so beside a steep edge they take in its tail.", "The rest of the states lies in shells that aren't named, such as most elements' outer s, or in no orbital, as between the atoms. Most metals' empty p shells aren't projected on, so their neighbours' counts and shares take in part of that weight.", "These states are calculated without spin–orbit coupling, which would split Ta 5d."], "caution": "The crystal's structure or ground state is in some doubt; see the notes after the results.", "structure": {"cell": {"a": 4.635, "b": 13.982, "c": 3.316}, "sites": [["Ti", "2a", 0, 0, 0], ["Ta", "2c", 0.5, 0, 0.5], ["Ta", "4i", 0, 0.3354, 0], ["Ta", "4j", 0, 0.1682, 0.5]], "relaxed_in": "r²SCAN", "starting_structure": "a calculated one from the Alexandria database"}, "values": {"filled_shells": {"Ti 3d": {"electrons_per_atom": 2.8, "centre_eV": -1.25, "lower_mark_eV": -3.2, "upper_mark_eV": -0.2}, "Ta 5d": {"electrons_per_atom": 4.1, "centre_eV": -1.69, "lower_mark_eV": -3.7, "upper_mark_eV": -0.3}}, "states_at_the_fermi_level_per_eV_per_atom": 1.3, "mean_states_per_eV_per_atom_in_ranges_from_the_fermi_level": {"−1.5 to 0 eV": 1.56, "−0.3 to 0 eV": 1.45, "0 to 0.3 eV": 1.17, "0 to 1.5 eV": 0.7}, "shares_at_the_fermi_level_percent": {"Ta 5d": 66, "Ti 3d": 18, "the rest": 17}, "states_at_the_fermi_level_per_eV_per_atom_of_its_element": {"Ti 3d": 1.37, "Ta 5d": 1.03}}, "ground_state": {"method": "r²SCAN", "program": "our DFT code", "energy_above_hull_meV_per_atom": 44, "magnetic_order": "antiferromagnetic"}, "notes_on_the_results": {"notes": ["Within 1.5 eV of the Fermi level the density of states, per eV and atom and averaged over about 0.1 eV, is highest (1.86) at −1.35 eV. It stays above half of that from −1.63 to +0.53 eV, which reaches beyond those 1.5 eV. Within 1.5 eV of the Fermi level it is lowest (0.26) at +1.45 eV.", "The remaining notes are on the crystal's structure and ground state.", "Only some starts reach its moments, and DFT often gives such a metal moments that the real one lacks, so this one's may not be real."]}, "run_times": {"this_property": ["Our DFT code, r²SCAN single point with density of states (12 atoms, 384 k-points, 2,250-point k-mesh for the density of states, spin-polarised): 63 s on 16 vCPUs (AMD EPYC)."]}}